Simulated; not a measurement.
{"formula": "BaLa2In2S7", "space_group": "Pbam", "property": "relaxed structure and ground state", "method": {"name": "MS2", "program": "VASP 6.6.1", "in_general": "The crystal is relaxed with density functional theory in VASP, a plane-wave PAW code, using MS2, a meta-GGA functional, with spin. DFT starts from a learned potential's guess (PET-MAD or PET-OMat) where that lies near the starting structure, and from the starting structure too where the guess goes far. A few collinear magnetic orders are tried wherever a moment survives, and the relaxation keeps the starting symmetry unless such an order lowers it. All this is at 0 K, for perfectly ordered crystals, without zero-point energy, spin–orbit coupling, a Hubbard U or long-range dispersion forces. VASP gives the energies, forces and stresses, and our own optimiser moves the atoms and the cell, with the stress corrected for the finite cutoff. In our tests, runs on one structure settled in states up to 0.17 eV per atom apart, and volumes were up to 8% too small."}, "values": {"volume_Å3_per_atom": 24.55, "density_g_per_cm3": 4.9, "formation_energy_eV_per_atom": -1.678, "band_gap_eV": 1.62, "least_direct_gap_eV": 1.62, "magnetic_order": "none"}, "structure": {"cell": {"a": 11.646, "b": 12.427, "c": 4.071}, "sites": [["Ba", "2a", 0, 0, 0], ["La", "4g", 0.1196, 0.3559, 0], ["In", "4h", 0.2087, 0.622, 0.5], ["S", "2d", 0, 0.5, 0.5], ["S", "4g", 0.1392, 0.7158, 0], ["S", "4h", 0.0855, 0.1946, 0.5], ["S", "4h", 0.2137, 0.937, 0.5]], "relaxed_in": "MS2", "starting_structure": "a calculated one from the Open Quantum Materials Database", "before_relaxation": {"space_group": "Pbam", "cell": {"a": 11.69, "b": 12.489, "c": 4.09}, "sites": [["Ba", "2a", 0, 0, 0], ["La", "4g", 0.1188, 0.3562, 0], ["In", "4h", 0.2098, 0.622, 0.5], ["S", "2d", 0, 0.5, 0.5], ["S", "4g", 0.1402, 0.7166, 0], ["S", "4h", 0.0841, 0.1959, 0.5], ["S", "4h", 0.2139, 0.9366, 0.5]]}}, "notes_on_the_results": {"notes": ["Relaxed BaLa₂In₂S₇: space group Pbam, 24 atoms in the primitive cell, 24.55 Å³ per atom, 4.90 g/cm³", "Neighbours: Ba has 10 S (8 at 3.31 and 2 at 3.89 Å). La has 8 S at 2.88 to 3.31 Å. In has 5 S at 2.47 to 2.86 Å. S1 has 2 In at 2.86 Å and 4 La at 3.05 Å. S2 has 2 In at 2.48 Å (110° apart), 2 La at 3.14 and 3.31 Å and 1 Ba at 3.89 Å. S3 and S4 have 1 In at 2.47 to 2.56 Å, 2 La at 2.88 to 2.99 Å and 2 Ba at 3.31 Å.", "Formation energy: −1.678 eV per atom, from bcc Ba (space group Im-3m), double hcp La (space group P6_3/mmc), tetragonal In (space group I4/mmm) and orthorhombic S₈ (space group Fddd).", "Magnetism: no moments survive from a start with parallel spins.", "Band gap (MS2): 1.62 eV, direct, at Γ."]}, "run_times": {"this_calculation": ["The learned potential PET-MAD, first guess at the structure, which DFT may not use (24 atoms): 12 s on 4 vCPUs (AMD EPYC).", "VASP, MS2 single point (24 atoms, 12 k-points, spin-polarised, light settings): 23 min on 4 vCPUs (Intel Xeon).", "VASP, MS2 single point (24 atoms, 40 k-points): 16 min on 16 vCPUs (AMD EPYC).", "The learned potential PET-OMat, finite-difference Hessian to precondition DFT's relaxation (24 atoms): 11 s on 4 vCPUs (AMD EPYC).", "VASP, MS2 relaxation (24 atoms, 12 k-points, 3 steps): 9.0 min on 16 vCPUs (Intel Xeon).", "VASP, MS2 single point with band energies (24 atoms, 20 k-points, bands at 58 k-points): 25 min on 16 vCPUs (AMD EPYC).", "Together these used 15 vCPU-hours."]}}